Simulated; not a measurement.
{"formula": "Li2MnOF3", "space_group": "P4_1", "property": "Bader charges", "method": {"name": "r²SCAN+U (U = 1.7 eV on Mn), with Bader's analysis of the density", "program": "our DFT code", "known_error": "In our tests on over 100 crystals, our DFT code's and VASP's mean charges of an element differed by 0.01 e in the median, and by about 0.3 e at most, in perchlorates, where our DFT code's match a calculation with all the electrons."}, "notes": ["A Bader charge is not an oxidation state: in a salt it's usually smaller, and in an alloy it also counts how the atoms share the space.", "Our own script averages the atoms' charges, and gives any maximum of the density on a bond between two like atoms of a non-metal or metalloid to those atoms.", "The remaining notes are on the crystal's structure and ground state.", "In our tests on five chlorides and bromides, the gap in r²SCAN with a U was up to 1.5 eV too narrow. We have tested no fluoride, whose gap may be several eV too narrow.", "r²SCAN+U can choose the wrong magnetic order, or give one to a crystal that really has none."], "caution": "The crystal's structure or ground state is in some doubt; see the notes after the results.", "structure": {"cell": {"a": 5.939, "c": 8.13}, "sites": [["Li", "4a", 0.0177, 0.2305, 0], ["Li", "4a", 0.2425, 0.7348, 0.1134], ["Mn", "4a", 0.2432, 0.5027, 0.7508], ["O", "4a", 0.28, 0.4654, 0.9766], ["F", "4a", -0.0045, 0.7565, 0.7366], ["F", "4a", 0.024, 0.2598, 0.7515], ["F", "4a", 0.2192, 0.4994, 0.5087]], "relaxed_in": "r²SCAN+U (U = 1.7 eV on Mn)", "starting_structure": "a calculated one from the Materials Project"}, "values": {"mean_charges_e": {"Li": 0.91, "Mn": 1.89, "O": -1.2, "F": -0.84}, "mean_basin_volumes_Å3": {"Li": 3.0, "Mn": 8.0, "O": 14.6, "F": 14.4}}, "ground_state": {"method": "r²SCAN+U", "program": "our DFT code", "energy_above_hull_meV_per_atom": 49, "magnetic_order": "ferromagnetic", "kind_of_order_is_decided_in_this_method": false}, "notes_on_the_results": {"notes": ["The remaining notes are on the crystal's structure and ground state.", "The magnetic order is undecided, since the lowest states are too close to rank with confidence.", "The gap depends on the order: in r²SCAN+U and on the same k-points, another state, with opposed spins and no net moment, has a gap that is 0.07 eV wider."]}, "run_times": {"this_property": ["Our DFT code, r²SCAN+U single point with Bader charges (28 atoms, 192 k-points, spin-polarised): 32 s on 16 vCPUs (AMD EPYC)."]}}